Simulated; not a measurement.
{"formula": "Pd2ZrAl", "space_group": "Fm-3m", "property": "relaxed structure and ground state", "method": {"name": "r²SCAN", "program": "dft", "in_general": "The crystal is relaxed with density functional theory in a plane-wave PAW code, using r²SCAN, a meta-GGA functional, with spin. DFT starts from a learned potential's guess (PET-MAD or PET-OMat) where that lies near the starting structure, and from the starting structure too where the guess goes far. A few collinear magnetic orders are tried wherever a moment survives, and the relaxation keeps the starting symmetry unless such an order lowers it. All this is at 0 K, for perfectly ordered crystals, without zero-point energy, spin–orbit coupling, a Hubbard U or long-range dispersion forces."}, "structure": {"cell": {"a": 6.423}, "sites": [["Pd", "8c", 0.25, 0.25, 0.25], ["Zr", "4a", 0, 0, 0], ["Al", "4b", 0.5, 0.5, 0.5]], "relaxed_in": "r²SCAN", "starting_structure": "a calculated one from the Materials Project", "before_relaxation": {"space_group": "Fm-3m", "cell": {"a": 6.425}, "sites": [["Pd", "8c", 0.25, 0.25, 0.25], ["Zr", "4a", 0, 0, 0], ["Al", "4b", 0.5, 0.5, 0.5]]}}, "values": {"volume_Å3_per_atom": 16.56, "density_g_per_cm3": 8.3, "formation_energy_eV_per_atom": -0.828, "cohesive_energy_eV_per_atom": 5.2, "band_gap_eV": 0.0, "magnetic_order": "none"}, "notes_on_the_results": {"notes": ["Relaxed Pd₂ZrAl: space group Fm-3m, 4 atoms in the primitive cell, 16.56 Å³ per atom, 8.30 g/cm³", "Neighbours: Pd has 4 Zr at 2.78 Å, 4 Al at 2.78 Å and 6 Pd at 3.21 Å. Zr has 8 Pd at 2.78 Å and 6 Al at 3.21 Å. Al has 8 Pd at 2.78 Å and 6 Zr at 3.21 Å.", "Formation energy: −0.828 eV per atom, from fcc Pd (space group Fm-3m, ferromagnetic in r²SCAN, unlike the real metal; the moments lower it by about 10 meV per atom), ω-Zr (space group P6/mmm, lower in r²SCAN than its usual form) and fcc Al (space group Fm-3m).", "Magnetism: no moments. No lower state came from starting with parallel or opposed spins.", "Band gap (r²SCAN): none, so it is a metal. The density of states at the Fermi level, averaged over about 0.1 eV, is 0.64 per eV per atom."]}, "run_times": {"this_calculation": ["r²SCAN single point, 7 runs: from 4 s (4 atoms, 8×8×8 k-mesh, light settings) to 11 s (8 atoms, 256 k-points, spin-polarised, light settings) on 4 vCPUs (AMD EPYC), summing to 46 s.", "r²SCAN relaxation, 2 runs (4 atoms, 4 steps): 6 s (8×8×8 k-mesh) and 12 s (15×15×15 k-mesh) on 4 vCPUs (AMD EPYC).", "r²SCAN single point with band energies (4 atoms, 9×9×9 k-mesh, bands at 132 k-points): 7 s on 4 vCPUs (AMD EPYC).", "Together these used 4.7 vCPU-minutes."]}}